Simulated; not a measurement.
{"formula": "Gd4N2S3", "space_group": "C2/m", "property": "band gap", "method": {"name": "HSE06, without phonons or spin–orbit coupling", "program": "dft", "known_error": "In our tests on 150 semiconductors to which it gave 1 to 4 eV, HSE06 missed the measured gap by 0.3 eV on average, and was up to about 1 eV too narrow in ionic ones."}, "notes": ["HSE06 with spin–orbit coupling isn't set up here for magnets.", "Coordinates of k are in the reciprocal axes of the conventional cell.", "The remaining notes are on the crystal's structure and ground state.", "r²SCAN can choose the wrong magnetic order, or give one to a crystal that really has none."], "caution": "The crystal's structure or ground state is in some doubt; see the notes after the results.", "values": {"band_gap_eV": 2.22, "gap_type": "indirect", "valence_top_at": "zone-boundary point k = (1, 0, −0.5)", "conduction_bottom_at": "zone-boundary point k = (1, 0, 0)", "least_direct_gap_eV": 2.27, "least_direct_gap_at": "zone-boundary point k = (1, 0, −0.5)", "band_gap_with_spin_orbit_eV": null}, "structure": {"cell": {"a": 13.08, "b": 3.879, "c": 10.012, "beta": 129}, "sites": [["Gd", "4i", 0.2437, 0, 0.353], ["Gd", "4i", 0.437, 0, 0.1445], ["N", "4i", 0.3547, 0, 0.6396], ["S", "2a", 0, 0, 0], ["S", "4i", 0.1698, 0, 0.7803]], "relaxed_in": "r²SCAN", "starting_structure": "a calculated one, made by putting other elements into a structure from the Materials Project or the Crystallography Open Database and relaxing it with the learned potential PET-OMat"}, "ground_state": {"method": "r²SCAN", "program": "dft", "energy_above_hull_meV_per_atom": 0, "band_gap_eV": 1.63, "magnetic_order": "antiferromagnetic"}, "notes_on_the_results": {"notes": ["The remaining notes are on the crystal's structure and ground state.", "Learned potentials relaxed some other structures of this formula and put them higher, and DFT didn't calculate them, so one may still be lower."]}, "run_times": {"this_property": ["HSE06 single point with band energies (9 atoms, 40 k-points, bands at 3 k-points, spin-polarised): 43 s on 16 vCPUs (AMD EPYC)."]}}